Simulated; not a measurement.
{"formula": "Ti3Pt2Ga3", "space_group": "P-62m", "property": "plasma frequency and Fermi velocity", "method": {"name": "r²SCAN", "program": "The DFT code and BoltzTraP2 26.3.1", "known_error": "In our tests on 28 metals, its plasma frequencies missed the measured ones by 13% in the median and were mostly too high, most of all in the magnets Fe and FeSn, at 1.7 and 2.6 times the measured."}, "notes": ["BoltzTraP2 interpolated the bands from 270 irreducible k-points. The sums over the Fermi surface are at 300 K, without spin–orbit coupling. The plasma frequency is Drude's, unscreened. All electrons are taken to have one mean free path λ, which isn't calculated. Correlations that make electrons heavier are left out.", "These are the figures of the magnetic order that is given, and can change much with that order.", "The remaining notes are on the crystal's structure and ground state.", "r²SCAN can give a metal moments that are too large, or that the real one lacks, and can choose the wrong order."], "caution": "The crystal's structure or ground state is in some doubt; see the notes after the results.", "values": {"plasma_frequency_eV": 3.18, "rms_fermi_velocity_1e5_m_per_s": 4.03, "resistivity_times_mean_free_path_1e-16_ohm_m2": 22.0, "lowest_plasma_frequency_eV": 3.04, "highest_plasma_frequency_eV": 3.43, "resistivity_times_mean_free_path_along_best_axis_1e-16_ohm_m2": 19.5, "resistivity_times_mean_free_path_along_worst_axis_1e-16_ohm_m2": 23.5, "spin_polarisation_of_current_percent": -4}, "structure": {"cell": {"a": 7.159, "c": 2.885}, "sites": [["Ti", "3f", 0.3813, 0, 0], ["Pt", "2d", "1/3", "2/3", 0.5], ["Ga", "3g", 0.7642, 0, 0.5]], "relaxed_in": "r²SCAN", "starting_structure": "a calculated one from the Alexandria database"}, "ground_state": {"method": "r²SCAN", "program": "dft", "energy_above_hull_meV_per_atom": 84, "magnetic_order": "ferrimagnetic", "kind_of_order_is_decided_in_this_method": false}, "notes_on_the_results": {"notes": ["The plasma frequency is 3.04 eV in the ab plane and 3.43 along c, with a root mean square of 3.18.", "The resistivity times λ is 23.5 × 10⁻¹⁶ Ω m² in the ab plane and 19.5 along c, with a harmonic mean of 22.0.", "The mean plasma frequency is 2.21 eV for the majority spin and 2.29 eV for the minority spin, which add in squares. In these sums the two spins have 0.19 and 0.19 states per eV and atom, with root-mean-square velocities of 3.96 and 4.11 × 10⁵ m/s. With one relaxation time, the current's spin polarisation is 4%, in favour of the minority spin.", "The remaining notes are on the crystal's structure and ground state.", "The magnetic order is undecided, since most of the net moment is that of Ti spins, alone or in chains or layers, on which the other spins' couplings largely cancel, and no order was obtained that differs only in that these alternate.", "In its magnetic order, a distortion shifts atoms by up to 0.01 Å, which is averaged out in the structure that is given."]}, "run_times": {"this_property": ["r²SCAN single point with band energies, 3 runs (8 atoms, 833 k-points, spin-polarised): from 31 s (bands at 112 k-points) to 36 s (bands at 270 k-points) on 16 vCPUs (AMD EPYC), summing to 99 s.", "BoltzTraP2, band interpolation and Boltzmann transport, 2 runs (8 atoms, 10 bands): 7 s (112 irreducible k-points) and 7 s (270 irreducible k-points) on 4 vCPUs (AMD EPYC).", "Together these used 27 vCPU-minutes."]}}